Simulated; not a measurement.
{"formula": "Pd4Au4Sn", "space_group": "I4/mmm", "property": "Mössbauer parameters", "of": {"nucleus": "119Sn"}, "method": {"name": "r²SCAN", "program": "dft", "known_error": "In our tests its isomer shifts missed 27 measured ones by 0.12 mm/s on average, and its splittings were typically a quarter off, and too large for tin(II)."}, "notes": ["The parameters are for atoms at rest. Velocities are for the γ ray of 23.87 keV. The splitting has the sign of eQVzz, for the excited level's tabulated quadrupole moment Q of −132 mb (Stone, IAEA, INDC(NDS)-0833, 2021).", "The isomer shift is against CaSnO₃ or SnO₂, from the density at the nucleus by a straight line that is fitted to the measured shifts of 27 sites. How well it ranks similar crystals hasn't been tested.", "Spin–orbit coupling is left out, which can move the gradients at and beside Au and Sn. In our tests it moved some heavy elements' by next to nothing, and Bi's in Bi₂Se₃ by over half."], "structure": {"cell": {"a": 8.412, "c": 4.244}, "sites": [["Pd", "8i", 0.3306, 0, 0], ["Au", "8h", 0.3303, 0.3303, 0], ["Sn", "2a", 0, 0, 0]], "relaxed_in": "r²SCAN", "starting_structure": "a calculated one from the Alexandria database"}, "values": {"sites": {"Sn": {"isomer_shift_mm_per_s": 1.83, "quadrupole_splitting_mm_per_s": -0.75, "Vzz_1e21_V_per_m2": 9.02, "asymmetry": 0, "Vzz_axis": "along c"}}}, "ground_state": {"method": "r²SCAN", "program": "dft", "energy_above_hull_meV_per_atom": 83, "magnetic_order": "none"}, "notes_on_the_results": {"notes": ["By Löwdin's projections, Sn's valence shell holds 1.53 s and 2.64 p electrons, of which the p orbital along the axis of Vzz holds 0.86 electrons, and the two across it 0.89 each on average. These counts move charge from anions to cations, so they compare only between sites with like neighbours, and to about 0.03 electron. In our tests an imbalance of under 0.2 electron followed the gradient poorly. In a few test crystals an s electron was worth about +3.6 mm/s of shift, and a p electron −0.4."]}, "run_times": {"this_property": ["r²SCAN single point with electric field gradients (9 atoms, 2,880 k-points): 16 s on 16 vCPUs (AMD EPYC).", "r²SCAN single point with electric field gradients (9 atoms, 1,215 k-points): 30 s on 4 vCPUs (Intel Xeon).", "r²SCAN single point (9 atoms, 648 k-points): 33 s on 4 vCPUs (Intel Xeon).", "Together these used 8.5 vCPU-minutes."]}}